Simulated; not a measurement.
{"formula": "LuV2O6", "space_group": "P-1", "property": "dielectric response", "method": {"name": "r²SCAN+U (U = 1 eV on V) finite displacements for the vibrations and the Born charges, by forces and Berry phases, and HSE06 perturbation theory for the electronic permittivity, at 0 K, in its magnetic order", "program": "dft", "known_error": "In our tests of this method on magnetic insulators in which HSE06 gave a value, most of them with a U, the electronic permittivity was typically 5% from the measured one (12 crystals, whose mean errors reached 10%), and the static one typically 7% (15, many measured at room temperature, whose mean errors reached 21%)."}, "notes": ["Perturbation theory here doesn't take r²SCAN with spin, so the electronic permittivity is HSE06's, on the same structure.", "The indices and the reflectance, at normal incidence, hold well below the gap and above the vibrations, and the polarisability is by Clausius and Mossotti's relation. A single permittivity is a mean over directions, and the single index and the reflectance follow from the mean electronic permittivity. The principal indices are listed lowest first, and the birefringence is their spread.", "Tensors have x along a and y in the plane of a and b, and a Born tensor is that of the atom at its site's listed position, with a row for each direction of the field. An element's sites are numbered in the structure's order.", "The listed frequencies are harmonic, at Γ and transverse, with each degenerate set given once. Stability away from Γ wasn't calculated.", "The remaining notes are on the crystal's structure and ground state.", "r²SCAN+U can choose the wrong magnetic order, or give one to a crystal that really has none.", "A U can give moments to a compound with one d electron that really has none, as it does the metal SrVO₃, and VO₂, whose ions really pair.", "With a U, an order of the d orbitals can distort a crystal far more than it really does."], "caution": "Some of these results are doubtful; see the notes after them.", "values": {"static_permittivity": 17.5, "electronic_permittivity": 4.87, "ionic_permittivity": 12.6, "refractive_index": 2.21, "principal_refractive_indices": [2.065, 2.27, 2.282], "birefringence": 0.217, "reflectance_below_the_gap": 0.142, "electronic_polarisability_Å3_per_formula_unit": 14.1, "static_permittivity_tensor": [[20.6, 2.7, -1.7], [2.7, 13.5, 1.8], [-1.7, 1.8, 18.5]], "electronic_permittivity_tensor": [[5.14, 0.23, -0.06], [0.23, 4.35, 0.15], [-0.06, 0.15, 5.13]], "born_charges_e": [{"site": "Lu", "mean": 4.31, "tensor": [[4.33, -0.64, -0.06], [0.59, 4.72, -0.26], [-0.17, 0.43, 3.87]]}, {"site": "V1", "mean": 5.36, "tensor": [[5.48, 0.86, -0.18], [0.24, 4.32, 0.65], [0.13, 0.93, 6.27]]}, {"site": "V2", "mean": 4.58, "tensor": [[5.54, 0.44, -0.21], [-0.01, 3.47, 0.08], [-0.3, -0.79, 4.72]]}, {"site": "O1", "mean": -2.67, "tensor": [[-2.31, 0.09, -1.07], [0.13, -1.6, -0.63], [-1.23, -0.42, -4.1]]}, {"site": "O2", "mean": -2.48, "tensor": [[-1.93, 0.25, -0.83], [0.39, -1.59, -0.99], [-0.9, -1.19, -3.94]]}, {"site": "O3", "mean": -2.56, "tensor": [[-2.52, -1.43, 0.3], [-1.26, -2.72, 0.44], [0.27, 0.56, -2.43]]}, {"site": "O4", "mean": -2.13, "tensor": [[-1.65, -1.07, 0.23], [-1.24, -2.82, 0.82], [0.27, 0.7, -1.93]]}, {"site": "O5", "mean": -2.18, "tensor": [[-3.36, 0.85, 0.63], [0.55, -2.02, 0.02], [0.67, 0.07, -1.17]]}, {"site": "O6", "mean": -2.21, "tensor": [[-3.57, 0.65, 1.19], [0.61, -1.77, -0.14], [1.25, -0.28, -1.3]]}], "infrared_active_frequencies_cm-1": [126, 149, 156, 186, 211, 226, 258, 268, 282, 321, 341, 358, 376, 421, 428, 467, 480, 508, 548, 614, 722, 782, 826, 832], "permittivity_that_each_adds": [0.14, 3.11, 1.12, 0.12, 0.06, 0.42, 0.69, 0.28, 0.73, 0.25, 0.55, 0.63, 0.33, 0.51, 0.07, 0.3, 0.64, 0.59, 0.72, 0.52, 0.26, 0.42, 0.09, 0.09], "other_optical_frequencies_cm-1": [80, 97, 132, 172, 181, 197, 216, 230, 240, 245, 269, 271, 315, 351, 376, 409, 414, 444, 479, 489, 504, 655, 684, 720, 796, 836, 880], "highest_polar_longitudinal_frequency_cm-1": 947}, "structure": {"cell": {"a": 5.083, "b": 6.584, "c": 7.247, "alpha": 74.67, "beta": 69.52, "gamma": 69.78}, "sites": [["Lu", "2i", 0.0266, 0.0337, 0.2197], ["V", "2i", 0.2476, 0.3572, 0.3547], ["V", "2i", 0.2823, 0.3794, 0.8333], ["O", "2i", 0.1415, 0.3836, 0.1238], ["O", "2i", 0.1774, 0.4487, 0.5865], ["O", "2i", 0.188, 0.1199, 0.8971], ["O", "2i", 0.1988, 0.1053, 0.4491], ["O", "2i", 0.3478, 0.7061, 0.2243], ["O", "2i", 0.381, 0.6923, 0.7439]], "relaxed_in": "r²SCAN+U (U = 1 eV on V)", "starting_structure": "a calculated one from the Alexandria database"}, "ground_state": {"method": "r²SCAN+U", "program": "dft", "energy_above_hull_meV_per_atom": 65, "magnetic_order": "antiferromagnetic", "kind_of_order_is_decided_in_this_method": false}, "notes_on_the_results": {"notes": ["Of the 12.6 that the ions add to the mean permittivity, 3.11 comes from the vibration at 149 cm⁻¹ (kinetic energy 42% O, 40% Lu and 18% V) and 1.12 from that at 156 cm⁻¹ (40% O, 40% Lu and 20% V). The lowest vibration that adds 0.1 or more is at 126 cm⁻¹ (46% Lu, 33% V and 21% O), and adds 0.14. The polar vibrations' mean frequency, weighted by what each adds and taken over inverse squares, is 220 cm⁻¹.", "The lowest optical vibration's kinetic energy is 79% Lu, 11% V and 10% O, and the highest one's 86% O and 14% V.", "Where the gap without exact exchange is narrow or closed, as it is here, HSE06's electronic permittivity can be far off.", "The structure's symmetry forbids piezoelectricity.", "For comparison, the crystal was relaxed again and calculated wholly in PBEsol, with a U of 2.4 eV on V. Its volume there is 1.1% smaller. That gives a mean electronic permittivity of 6.39 and a static one of 19.4, with the lowest vibration at 81 cm⁻¹. That relaxation, and any run in PBEsol with phonons or Berry phases, count in this record's times, but not in its values.", "The remaining notes are on the crystal's structure and ground state.", "The crystal's relaxation began in space group C2/m with 9 atoms in the primitive cell, and didn't keep that symmetry.", "Against the structure on which the magnetic orders were first compared, the lowest one's relaxation strains the crystal by up to 1.5% and shifts atoms by up to 0.30 Å."]}, "run_times": {"this_property": ["r²SCAN+U finite-difference Γ-point phonons with their ground state (36 atoms, 60 k-points, spin-polarised): 2.8 h on 16 vCPUs (AMD EPYC).", "r²SCAN+U single point with Berry-phase polarisation, 55 runs (36 atoms, 160 k-points, spin-polarised): 8.6 to 15 min each on 32 vCPUs, summing to 9.6 h.", "HSE06 single point (36 atoms, 24 k-points, spin-polarised): 23 min on 16 vCPUs (AMD EPYC).", "HSE06 DFPT permittivity and Born charges with their ground state (36 atoms, 24 k-points, spin-polarised): 2.1 h on 32 vCPUs (AMD EPYC).", "PBEsol+U single point, 3 runs (36 atoms, spin-polarised): from 15 s (24 k-points) to 41 s (96 k-points) on 16 vCPUs (AMD EPYC), summing to 76 s.", "PBEsol+U search for the lowest filling of the orbitals (36 atoms, 8 k-points, spin-polarised, light settings): 93 s on 4 vCPUs (AMD EPYC).", "PBEsol+U relaxation (36 atoms, 24 k-points, spin-polarised, 9 steps): 31 s on 16 vCPUs (AMD EPYC).", "PBEsol+U single point with band energies, 3 runs (36 atoms, 96 k-points, spin-polarised): from 32 s (bands at 15 k-points) to 88 s (bands at 84 k-points) on 16 vCPUs (AMD EPYC), summing to 3.2 min.", "PBEsol+U DFPT Γ-point phonons, permittivity and Born charges with their ground state (36 atoms, 60 k-points, 240-point k-mesh for the field's response in a reduced basis, spin-polarised): 5.1 h on 32 vCPUs (Intel Xeon).", "Together these used 588 vCPU-hours."]}}